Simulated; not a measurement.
{"formula": "YInBr4", "space_group": "C2/m", "property": "electric field gradients and quadrupole couplings", "method": {"name": "r²SCAN+rVV10", "program": "dft", "known_error": "In our tests on 74 crystals, 83 quadrupole couplings of various elements lay typically 10% from the measured ones, and within 25% four times in five, though small ones can be far off."}, "notes": ["The gradients are for atoms at rest. Vzz is the tensor's principal value of largest size. A coupling is the size of eQVzz/h, for the isotope's tabulated quadrupole moment Q (Stone, IAEA, INDC(NDS)-0833, 2021). A site's number counts its element's sites in the structure's order.", "Spin–orbit coupling is left out, which can move the gradients at and beside In. In our tests it moved some heavy elements' by next to nothing, and Bi's in Bi₂Se₃ by over half.", "The remaining notes are on the crystal's structure and ground state.", "The gap of a halide in r²SCAN+rVV10 is typically 25 to 35% too narrow, by our tests."], "caution": "Some of these results are doubtful; see the notes after them.", "structure": {"cell": {"a": 12.427, "b": 4.182, "c": 8.255, "beta": 104.98}, "sites": [["Y", "2a", 0, 0, 0], ["In", "2d", 0, 0.5, 0.5], ["Br", "4i", 0.1359, 0, 0.3209], ["Br", "4i", 0.3747, 0, 0.0943]], "relaxed_in": "r²SCAN+rVV10", "starting_structure": "a calculated one from the Alexandria database"}, "values": {"sites": {"Y": {"Vzz_1e21_V_per_m2": -6.28, "asymmetry": 0.57}, "In": {"Vzz_1e21_V_per_m2": 3.69, "asymmetry": 0.96, "isotope": "115In", "quadrupole_coupling_size_MHz": 68.8, "highest_NQR_line_MHz": 10.6}, "Br1": {"Vzz_1e21_V_per_m2": -4.8, "asymmetry": 1.0, "isotope": "79Br", "quadrupole_coupling_size_MHz": 35.8, "highest_NQR_line_MHz": 20.6}, "Br2": {"Vzz_1e21_V_per_m2": -8.56, "asymmetry": 0.55, "Vzz_axis": "at 82° to its shortest bond (to Y)", "isotope": "79Br", "quadrupole_coupling_size_MHz": 63.9, "highest_NQR_line_MHz": 33.5}}}, "ground_state": {"method": "r²SCAN+rVV10", "program": "dft", "energy_above_hull_meV_per_atom": 53, "magnetic_order": "none"}, "notes_on_the_results": {"notes": ["By Löwdin's projections, Br1's p orbital along the axis of Vzz holds 1.82 electrons, and the two across it 1.79 each on average; Br2's p orbital along the axis of Vzz holds 1.83 electrons, and the two across it 1.77 each on average. These counts move charge from anions to cations, so they compare only between sites with like neighbours, and to about 0.03 electron. In our tests an imbalance of under 0.2 electron followed the gradient poorly.", "Where the asymmetry is near 1, Vzz's sign and axis say little."]}, "run_times": {"this_property": ["r²SCAN+rVV10 single point with electric field gradients (6 atoms, 200 k-points): 22 s on 4 vCPUs (Intel Xeon).", "r²SCAN+rVV10 single point (6 atoms, 200 k-points): 27 s on 4 vCPUs (Intel Xeon).", "Together these used 3.3 vCPU-minutes."]}}